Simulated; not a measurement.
{"formula": "Rh2MoO6", "space_group": "P4_2/mnm", "property": "surface energy and work function", "of": {"face": "(1 1 0)", "termination": "O (out of 3 O), with 2 O (out of 3 O) at 0.69 Å and Rh4Mo2O6 at 1.97 Å beneath it as cut"}, "method": {"name": "r²SCAN on a slab", "program": "dft", "known_error": "In our r²SCAN tests, work functions were 0.2 eV too low on average and up to 0.7 (37 faces of 16 crystals), and five elements' mean surface energies within 21% of measurement; compounds' are untested."}, "notes": ["The surface stress is rough: in our test on one face of a metal, it went from 0.8 to 1.9 N/m with the mesh and the thickness.", "The cut isn't flat, but goes round some atoms.", "The cut breaks 13.5 Rh–O (1.98 to 2.00 Å) bonds per nm², for the two new faces together.", "The slab is bare and stoichiometric. A learned potential (PET-OMat) chose its cut and starting positions, from which r²SCAN relaxed it. A reconstruction may have been missed, and no other thickness was tried."], "structure": {"cell": {"a": 4.61, "c": 9.07}, "sites": [["Rh", "4e", 0, 0, 0.3314], ["Mo", "2a", 0, 0, 0], ["O", "4f", 0.3019, 0.3019, 0], ["O", "8j", 0.3033, 0.3033, 0.3435]], "relaxed_in": "r²SCAN", "starting_structure": "a measured one from the Crystallography Open Database", "slab": {"atoms": 72, "thickness_A": 13.0, "surface_cell": {"a": 6.52, "b": 9.07, "gamma": 90.0}}}, "values": {"surface_energy_J_per_m2": 1.29, "work_function_eV": 6.06, "tensile_surface_stress_averaged_over_directions_N_per_m": 1.0, "outer_atoms_move_out_from_slab_middle_A": {"O": 0.04}}, "ground_state": {"method": "r²SCAN", "program": "dft", "energy_above_hull_meV_per_atom": 0, "magnetic_order": "none"}, "notes_on_the_results": {"notes": ["Another cut of this face gives 1.15 J/m²."]}, "run_times": {"this_property": ["The learned potential PET-OMat, first guess at the structure, which DFT may not use (18 atoms): 11 s on 4 vCPUs (Intel Xeon).", "The learned potential PET-OMat, screening and relaxations of candidate slabs, 4 runs: from 98 s (at most 112 atoms, 1 face) to 5.2 min (at most 112 atoms, 12 faces) on 16 vCPUs, summing to 12 min.", "r²SCAN relaxation in a fixed cell, 5 runs (cell with vacuum): from 26 s (36 atoms, 64 k-points, 6 steps) to 6.4 min (72 atoms, 32 k-points, 10 steps) on 16 vCPUs, summing to 14 min.", "r²SCAN single point, 9 runs: from 16 s (18 atoms, 1,152 k-points) to 6.8 min (72 atoms, 72 k-points, cell with vacuum) on 16 vCPUs, summing to 15 min.", "Together these used 11 vCPU-hours.", "These runs were for 5 cuts of its faces together."]}}